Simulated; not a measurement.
{"formula": "Ca3Pt3Al", "space_group": "Cmcm", "property": "optical response and colour of a metal", "method": {"name": "r²SCAN", "program": "dft", "known_error": "In our tests on 21 metals, its reflectance near 633 nm missed the measured one by 4 percentage points in the median, but by 19 to 28 in copper, TiN and AuAl₂, and in an earlier test by 38 in VN."}, "notes": ["The spectrum is that of independent particles, without local fields or spin–orbit coupling. The free electrons' damping isn't calculated, but taken as 0.1 eV. The transitions between bands are smeared by 0.1 eV, and their lifetimes, which would smooth peaks and dips, are left out.", "A reflectance is a flat surface's at normal incidence, and the colour is that of its mirror reflection in daylight. They and ε are means over polarisations. The film is free-standing and has that mean ε, and the sunlight is AM1.5G. The sphere is far smaller than the wavelength, and a value for a range is a mean over photon energy.", "The lowest plasmon is taken as the first energy at which ε₁ rises through zero with an ε₂ under 2, or under 5 if that zero is sharp. The strongest peak of energy loss can lie far higher. Over 8 eV ε₁ often grazes zero, so the plasmon can be many eV wide, and another zero could have counted. Its energy hasn't been tested against measurement."], "structure": {"cell": {"a": 4.129, "b": 10.622, "c": 13.988}, "sites": [["Ca", "4c", 0, 0.0043, 0.25], ["Ca", "8f", 0, 0.2872, 0.1068], ["Pt", "4c", 0, 0.7064, 0.25], ["Pt", "8f", 0, 0.424, 0.5851], ["Al", "4a", 0, 0, 0]], "relaxed_in": "r²SCAN", "starting_structure": "a calculated one from the Alexandria database"}, "values": {"unscreened_plasma_energy_of_free_electrons_eV": 3.53, "least_unscreened_plasma_energy_over_polarisations_eV": 2.54, "polarisation_of_plasmon_and_onset": "along a", "lowest_plasmon_eV": 10.3, "interband_onset_eV": null, "reflectance_percent": {"450 nm": 37, "550 nm": 47, "633 nm": 58, "650 nm": 61}, "permittivity_at_633_nm": {"ε1": -5.4, "ε2": 7.0}, "interband_ε2": {"0.5 eV": 74, "0.75 eV": 50, "1 eV": 31, "1.25 eV": 21, "1.5 eV": 14, "2 eV": 6.6, "3 eV": 7.9, "5 eV": 6.0}, "plasmonic_quality_−ε1/ε2_at_633_nm": 0.77, "colour_CIELAB": {"L*": 73, "a*": 7, "b*": 10, "C*": 13}, "sunlight_absorbed_by_an_opaque_piece_percent": 40, "daylight_through_a_10_nm_film_percent": 50, "width_of_hyperbolic_range_eV": 0.0, "absorption_of_a_small_sphere_in_water_um2_per_um3": {"400 to 700 nm": 29, "700 to 1350 nm": 6.2}, "mean_interband_ε2_from_800_to_2500_nm": 35}, "ground_state": {"method": "r²SCAN", "program": "dft", "energy_above_hull_meV_per_atom": 23, "magnetic_order": "none"}, "notes_on_the_results": {"notes": ["The free electrons' plasma energy is 3.53 eV (4.6 along a, 2.5 along b and 3.1 along c). The plasmon is given for light polarised along a, where the crystal conducts best. That polarisation's ε₁ first rises through zero at 2.46 eV, but with an ε₂ of 4.4 that is too damped to count as a plasmon. With such a loss a zero counts only if its width is under a fifth of its energy, and this one's width is 0.54 eV. The lowest zero that is sharp, or has little loss, is the plasmon at 10.30 eV.", "Up to 8 eV, the mean ε₂ of the transitions between bands has a local peak of 8.3 at 2.8 eV. For light polarised along a, the ε₂ of the transitions between bands is already over 1 at 0.3 eV, the lowest energy that is looked at, so no onset is given. A clear window, in which it stays under 1 just above the plasmon, is looked for only where the plasmon lies under 5 eV.", "At 633 nm, by axis, ε is −8.2 + 6.4i along a, −2.2 + 7.3i along b and −5.7 + 7.2i along c. Depending on the polarisation, it reflects 69% along a, 45% along b and 59% along c, a contrast of 24 points.", "Between 0.5 and 5 eV, a small sphere of it in water absorbs with its most prominent peak at 2.32 eV, where its cross-section for each volume is 38 μm² per μm³ and ε is −2.8 + 3.8i for the polarisation that absorbs most. By 5 eV that cross-section has risen further, to 75. The sphere's plasmon needs ε₁ near −3.5 and a small ε₂.", "From 2.15 eV to 4.89 eV, ε₁ is negative for one polarisation and positive for another, and that is the widest of several such stretches. But to count as hyperbolic it has to be larger in size than ε₂ in both, and no such range is 0.05 eV wide. Within that stretch it comes nearest at 4.08 eV, where ε is −1.6 + 7.1i along a, 2.5 + 6.6i along b and −2.4 + 6.5i along c."]}, "run_times": {"this_property": ["r²SCAN single point with independent-particle optics (14 atoms, 192 k-points, 237 bands, k·p interpolation between the k-points): 4.5 min on 4 vCPUs (AMD EPYC)."]}}